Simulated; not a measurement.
{"formula": "YSc2MgPt2", "space_group": "P-3m1", "property": "optical response and colour of a metal", "method": {"name": "r²SCAN", "program": "dft", "known_error": "In our tests on 21 metals, its reflectance near 633 nm missed the measured one by 4 percentage points in the median, but by 19 to 28 in copper, TiN and AuAl₂, and in an earlier test by 38 in VN."}, "notes": ["The spectrum is that of independent particles, without local fields or spin–orbit coupling. The free electrons' damping isn't calculated, but taken as 0.1 eV. The transitions between bands are smeared by 0.1 eV, and their lifetimes, which would smooth peaks and dips, are left out.", "A reflectance is a flat surface's at normal incidence, and the colour is that of its mirror reflection in daylight. They and ε are means over polarisations. The film is free-standing and has that mean ε, and the sunlight is AM1.5G. The sphere is far smaller than the wavelength, and a value for a range is a mean over photon energy.", "The lowest plasmon is taken as the first energy at which ε₁ rises through zero with an ε₂ under 2, or under 5 if that zero is sharp. The strongest peak of energy loss can lie far higher. Over 8 eV ε₁ often grazes zero, so the plasmon can be many eV wide, and another zero could have counted. Its energy hasn't been tested against measurement."], "structure": {"cell": {"a": 4.71, "c": 6.382}, "sites": [["Y", "1a", 0, 0, 0], ["Sc", "2d", "1/3", "2/3", 0.3201], ["Mg", "1b", 0, 0, 0.5], ["Pt", "2d", "1/3", "2/3", 0.7477]], "relaxed_in": "r²SCAN", "starting_structure": "a calculated one from the Alexandria database"}, "values": {"unscreened_plasma_energy_of_free_electrons_eV": 3.39, "least_unscreened_plasma_energy_over_polarisations_eV": 3.09, "polarisation_of_plasmon_and_onset": "across c", "lowest_plasmon_eV": 12.28, "interband_onset_eV": null, "reflectance_percent": {"450 nm": 36, "550 nm": 48, "633 nm": 54, "650 nm": 56}, "permittivity_at_633_nm": {"ε1": -3.5, "ε2": 12}, "interband_ε2": {"0.5 eV": 58, "0.75 eV": 40, "1 eV": 34, "1.25 eV": 23, "1.5 eV": 23, "2 eV": 12, "3 eV": 9.0, "5 eV": 7.7}, "plasmonic_quality_−ε1/ε2_at_633_nm": 0.29, "colour_CIELAB": {"L*": 75, "a*": -1, "b*": 12, "C*": 12}, "sunlight_absorbed_by_an_opaque_piece_percent": 44, "daylight_through_a_10_nm_film_percent": 36, "width_of_hyperbolic_range_eV": 0.0, "absorption_of_a_small_sphere_in_water_um2_per_um3": {"400 to 700 nm": 23, "700 to 1350 nm": 5.8}, "mean_interband_ε2_from_800_to_2500_nm": 34}, "ground_state": {"method": "r²SCAN", "program": "dft", "energy_above_hull_meV_per_atom": 60, "magnetic_order": "none"}, "notes_on_the_results": {"notes": ["The free electrons' plasma energy is 3.39 eV (3.5 across c and 3.1 along c). The plasmon is given for light polarised across c, where the crystal conducts best. That polarisation's ε₁ first rises through zero at 2.60 eV, but with an ε₂ of 7.4 that is too damped to count as a plasmon. The lowest zero that is sharp, or has little loss, is the plasmon at 12.28 eV.", "Up to 8 eV, the mean ε₂ of the transitions between bands has local peaks of 11 at 3.8 eV and 9.3 at 6.0 eV. For light polarised across c, the ε₂ of the transitions between bands is already over 1 at 0.3 eV, the lowest energy that is looked at, so no onset is given. A clear window, in which it stays under 1 just above the plasmon, is looked for only where the plasmon lies under 5 eV.", "At 633 nm, by axis, ε is −5.5 + 11i across c and 0.38 + 15i along c. Depending on the polarisation, it reflects 57% across c and 49% along c, a contrast of 8 points.", "Between 0.5 and 5 eV, a small sphere of it in water absorbs with its most prominent peak at 2.60 eV, where its cross-section for each volume is 29 μm² per μm³ and ε is 0.00 + 7.4i for the polarisation that absorbs most. By 5 eV that cross-section has risen further, to 59. The sphere's plasmon needs ε₁ near −3.5 and a small ε₂.", "From 3.87 eV to 5.97 eV, ε₁ is negative for one polarisation and positive for another, and that is the widest of several such stretches. But to count as hyperbolic it has to be larger in size than ε₂ in both, and no such range is 0.05 eV wide. Within that stretch it comes nearest at 4.24 eV, where ε is 1.4 + 8.8i across c and −1.6 + 8.7i along c."]}, "run_times": {"this_property": ["r²SCAN single point with independent-particle optics (6 atoms, 486 k-points, 102 bands, k·p interpolation between the k-points): 56 s on 4 vCPUs (AMD EPYC)."]}}